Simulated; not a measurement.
{"formula": "Hf3Rh4Al", "space_group": "P4/mmm", "property": "plasma frequency and Fermi velocity", "method": {"name": "r²SCAN", "program": "The DFT code and BoltzTraP2 26.3.1", "known_error": "In our tests on 28 metals, its plasma frequencies missed the measured ones by 13% in the median and were mostly too high, most of all in the magnets Fe and FeSn, at 1.7 and 2.6 times the measured."}, "notes": ["BoltzTraP2 interpolated the bands from 164 irreducible k-points. The sums over the Fermi surface are at 300 K, without spin–orbit coupling. The plasma frequency is Drude's, unscreened. All electrons are taken to have one mean free path λ, which isn't calculated. Correlations that make electrons heavier are left out."], "caution": "The crystal's structure or ground state is in some doubt; see the notes after the results.", "values": {"plasma_frequency_eV": 4.89, "rms_fermi_velocity_1e5_m_per_s": 5.08, "resistivity_times_mean_free_path_1e-16_ohm_m2": 10.8, "lowest_plasma_frequency_eV": 2.9, "highest_plasma_frequency_eV": 5.63, "resistivity_times_mean_free_path_along_best_axis_1e-16_ohm_m2": 8.46, "resistivity_times_mean_free_path_along_worst_axis_1e-16_ohm_m2": 24.8}, "structure": {"cell": {"a": 4.605, "c": 6.17}, "sites": [["Hf", "1a", 0, 0, 0], ["Hf", "1b", 0, 0, 0.5], ["Hf", "1c", 0.5, 0.5, 0], ["Rh", "4i", 0, 0.5, 0.2519], ["Al", "1d", 0.5, 0.5, 0.5]], "relaxed_in": "r²SCAN", "starting_structure": "a calculated one from the Alexandria database"}, "ground_state": {"method": "r²SCAN", "program": "dft", "energy_above_hull_meV_per_atom": 72, "magnetic_order": "none"}, "notes_on_the_results": {"notes": ["The plasma frequency is 5.63 eV in the ab plane and 2.90 along c, with a root mean square of 4.89. On their own k-mesh, these sums have 0.58 states per eV and atom at the Fermi level.", "The resistivity times λ is 8.46 × 10⁻¹⁶ Ω m² in the ab plane and 24.8 along c, with a harmonic mean of 10.8.", "The remaining notes are on the crystal's structure and ground state.", "Started from a learned potential's guess instead, DFT relaxes the crystal into another form, with space group P4/mmm and 16.20 Å³ per atom, which is 17 meV per atom lower, and which the energy above the hull doesn't count."]}, "run_times": {"this_property": ["r²SCAN single point with band energies, 2 runs (8 atoms, 360 k-points): 13 s (bands at 70 k-points) and 16 s (bands at 164 k-points) on 4 vCPUs (AMD EPYC).", "r²SCAN single point with band energies (8 atoms, 360 k-points, bands at 320 k-points): 13 s on 16 vCPUs (AMD EPYC).", "BoltzTraP2, band interpolation and Boltzmann transport, 2 runs (8 atoms): 4 s (7 bands, 164 irreducible k-points) and 5 s (6 bands, 70 irreducible k-points) on 4 vCPUs (AMD EPYC).", "Together these used 6.0 vCPU-minutes."]}}